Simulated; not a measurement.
{"formula": "K2HoNpO6", "space_group": "Fm-3m", "property": "effective masses", "method": {"name": "r²SCAN without spin–orbit coupling or phonons, as the bare bands' conductivity masses, averaged over each edge's carriers at 300 K", "program": "Our DFT code and BoltzTraP2 26.3.1"}, "notes": ["The distance to the next band is the least at one k-point, among the states within 0.1 eV of the edge.", "Real 4f levels, which are left out, can lie within the gap, and then take the place of a band edge.", "Values are capped at 50 mₑ. A heavier mass is only rough, and the interpolation's noise can make it far too light.", "In reality an actinide's 5f bands are much changed by spin–orbit coupling and by correlation, which are left out, so the figures for any edge that is made of them are only a rough guide.", "Coordinates of k are in the reciprocal axes of the conventional cell.", "The remaining notes are on the crystal's structure and ground state.", "Ho is calculated as trivalent, with its 4f electrons held in the core, so their moment and levels are left out. Its PAW file is pslibrary's, regenerated with an added f projector that was set by agreement with VASP.", "Where empty 5f levels set the gap, that in r²SCAN can be far narrower than a hybrid functional's, and we haven't tested it against measurement.", "With spin–orbit coupling a gap in r²SCAN is usually too narrow, so it needn't be nearer the real one than the gap without.", "The ground state's values with spin–orbit coupling are our DFT code's without it, plus the changes that VASP finds in r²SCAN, since our DFT code can't add it with our PAW files that hold 4f electrons in the core."], "caution": "Some of these results are doubtful; see the notes after them.", "values": {"electron_mass_mₑ": "over 50", "electron_density_of_states_mass_mₑ": "over 50", "conduction_bottom_at": "Γ", "distance_to_the_next_conduction_band_eV": 0.8, "hole_mass_mₑ": 2.5, "hole_density_of_states_mass_mₑ": 24, "effective_density_of_valence_states_at_300_K_per_cm3": 2.9e+21, "valence_top_at": "near k = (0.57, 0.48, 0)", "distance_to_the_next_valence_band_eV": 0.0}, "structure": {"cell": {"a": 8.492}, "sites": [["K", "8c", 0.25, 0.25, 0.25], ["Ho", "4a", 0, 0, 0], ["Np", "4b", 0.5, 0.5, 0.5], ["O", "24e", 0.2628, 0, 0]], "relaxed_in": "r²SCAN", "starting_structure": "a calculated one from the Alexandria database"}, "ground_state": {"method": "r²SCAN", "program": "our DFT code", "energy_above_hull_meV_per_atom": 10, "magnetic_order_without_4f_moments": "none"}, "notes_on_the_results": {"notes": ["The conduction band comes within 0.02 eV of its bottom at a point near k = (0.57, 0.48, 0) too.", "Electrons, whose edge lies at Γ: 2300 mₑ in all directions. Their band comes within 0.02 eV of that edge at a point near k = (0.57, 0.48, 0), where the gap counts as direct. Their density-of-states mass, with all bands and valleys, is 51 mₑ. At the edge's own wavevector, the next band lies 1.08 eV higher. Among the states within 0.1 eV of the edge, that vertical distance falls to about 0.80 eV.", "HSE06 puts the conduction bottom near k = (0.4, 0.4, 0), so the electrons' masses may differ from these.", "HSE06 puts the valence top near k = (0.4, 0.4, 0), so the holes' masses may differ from these.", "The gap of these bands, 1.40 eV, is well under HSE06's with spin–orbit coupling, 2.73, so their edges may be other states than the real ones, or have other shapes.", "The remaining notes are on the crystal's structure and ground state.", "The ground state's band edges weren't searched for again with spin–orbit coupling, so its gap with that may be too wide."], "on_the_method": {"known_error": "We have no test on bands as narrow as its electrons', whose masses depend strongly on the functional, and whose real carriers often hop as small polarons."}}, "run_times": {"this_property": ["Our DFT code, r²SCAN single point with band energies, 4 runs (10 atoms, 4×4×4 k-mesh): from 3 s (bands at 1 k-point) to 15 s (bands at 90 k-points) on 4 vCPUs (Intel Xeon), summing to 31 s.", "Our DFT code, r²SCAN single point with band energies, 3 runs (10 atoms, 4×4×4 k-mesh): from 6 s (bands at 320 k-points) to 10 s (bands at 252 k-points) on 16 vCPUs (Intel Xeon), summing to 25 s.", "BoltzTraP2, band interpolation and Boltzmann transport (10 atoms, 7 bands, 446 irreducible k-points): 18 s on 4 vCPUs (AMD EPYC).", "Together these used 9.9 vCPU-minutes."]}}